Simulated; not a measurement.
{"formula": "ScHfNi2Al4", "space_group": "Amm2", "property": "optical response and colour of a metal", "method": {"name": "r²SCAN", "program": "dft", "known_error": "In our tests on 21 metals, its reflectance near 633 nm missed the measured one by 4 percentage points in the median, but by 19 to 28 in copper, TiN and AuAl₂, and in an earlier test by 38 in VN."}, "notes": ["The spectrum is that of independent particles, without local fields or spin–orbit coupling. The free electrons' damping isn't calculated, but taken as 0.1 eV. The transitions between bands are smeared by 0.1 eV, and their lifetimes, which would smooth peaks and dips, are left out.", "A reflectance is a flat surface's at normal incidence, and the colour is that of its mirror reflection in daylight. They and ε are means over polarisations. The film is free-standing and has that mean ε, and the sunlight is AM1.5G. The sphere is far smaller than the wavelength, and a value for a range is a mean over photon energy.", "The lowest plasmon is taken as the first energy at which ε₁ rises through zero with an ε₂ under 2, or under 5 if that zero is sharp. The strongest peak of energy loss can lie far higher. Over 8 eV ε₁ often grazes zero, so the plasmon can be many eV wide, and another zero could have counted. Its energy hasn't been tested against measurement."], "structure": {"cell": {"a": 6.523, "b": 4.016, "c": 9.461}, "sites": [["Sc", "2a", 0, 0, 0], ["Hf", "2b", 0.5, 0, 0.1358], ["Ni", "2a", 0, 0, 0.2756], ["Ni", "2b", 0.5, 0, 0.8599], ["Al", "4c", 0.2008, 0, 0.7124], ["Al", "4c", 0.301, 0, 0.4235]], "relaxed_in": "r²SCAN", "starting_structure": "a calculated one from the Open Quantum Materials Database"}, "values": {"unscreened_plasma_energy_of_free_electrons_eV": 3.41, "least_unscreened_plasma_energy_over_polarisations_eV": 1.8, "polarisation_of_plasmon_and_onset": "along b", "lowest_plasmon_eV": 16.04, "interband_onset_eV": null, "reflectance_percent": {"450 nm": 47, "550 nm": 53, "633 nm": 56, "650 nm": 57}, "permittivity_at_633_nm": {"ε1": -1.5, "ε2": 21}, "interband_ε2": {"0.5 eV": 19, "0.75 eV": 21, "1 eV": 31, "1.25 eV": 38, "1.5 eV": 36, "2 eV": 21, "3 eV": 12, "5 eV": 11}, "plasmonic_quality_−ε1/ε2_at_633_nm": 0.07, "colour_CIELAB": {"L*": 78, "a*": 0, "b*": 6, "C*": 6}, "sunlight_absorbed_by_an_opaque_piece_percent": 44, "daylight_through_a_10_nm_film_percent": 23, "width_of_hyperbolic_range_eV": 0.06, "absorption_of_a_small_sphere_in_water_um2_per_um3": {"400 to 700 nm": 16, "700 to 1350 nm": 3.9}, "mean_interband_ε2_from_800_to_2500_nm": 30}, "ground_state": {"method": "r²SCAN", "program": "dft", "energy_above_hull_meV_per_atom": 1, "magnetic_order": "none"}, "notes_on_the_results": {"notes": ["The free electrons' plasma energy is 3.41 eV (1.8 along a, 4.0 along b and 3.9 along c). The plasmon is given for light polarised along b, where the crystal conducts best. That polarisation's ε₁ first rises through zero at 0.81 eV, but with an ε₂ of 24 that is too damped to count as a plasmon. The lowest zero that is sharp, or has little loss, is the plasmon at 16.04 eV.", "Up to 8 eV, the mean ε₂ of the transitions between bands has a local peak of 37 at 1.3 eV. For light polarised along b, the ε₂ of the transitions between bands is already over 1 at 0.3 eV, the lowest energy that is looked at, so no onset is given. A clear window, in which it stays under 1 just above the plasmon, is looked for only where the plasmon lies under 5 eV.", "At 633 nm, depending on the polarisation, it reflects 57% along a, 51% along b and 59% along c, a contrast of 7 points by the unrounded values.", "The absorption of a small sphere of it in water has no strong, clear peak between 0.5 and 5 eV, but rises to 47 μm² per μm³ by 5 eV. The sphere's plasmon needs ε₁ near −3.5 and a small ε₂.", "From 0.46 eV to 0.52 eV the crystal is hyperbolic: ε₁ is negative for one polarisation and positive for another, and in both larger in size than ε₂. The loss matters least at 0.48 eV, where ε is 26 + 22i along a, −33 + 39i along b and −34 + 27i along c. Its lower end is set by the positive ε₁, and just beyond it ε is 23 + 24i along a. Its upper end is set by the negative ε₁, and just beyond it ε is −21 + 23i along c."]}, "run_times": {"this_property": ["r²SCAN single point with independent-particle optics (8 atoms, 540 k-points, 270-point k-mesh for the optics, 101 bands, k·p interpolation between the k-points): 1.7 min on 4 vCPUs (AMD EPYC)."]}}